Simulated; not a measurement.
{"formula": "Ag2Ga2Se3S", "space_group": "C2", "property": "point defect", "of": {"defect": "N on Se's site", "site": ["Se", "4c", 0.2429, 0.2359, 0.2699]}, "method": {"name": "r²SCAN supercell at one k-point, searched from several starting structures in PBEsol, corrected for its size, and set against HSE06's band edges", "program": "VASP 6.6.1, with our DFT code for the band edges and the permittivity, and pydefect 0.10.1 for the correction", "known_error": "Twenty-four acceptors' levels were 0.26 eV from measured ones on average, and mostly too deep; formation energies were 0.5 eV off for Schottky and Frenkel pairs, nearly all in halides, and a like calculation of neutral oxygen vacancies was 0.8 eV off."}, "notes": ["N₂ is taken as no richer than at 1000 K and 1 bar, and all else is at 0 K.", "The remaining notes are on the crystal's structure and ground state.", "r²SCAN puts Cu's and Ag's filled d levels too high, so such a compound's gap is typically 0.6 to 1.1 eV too narrow, and can close."], "caution": "Some of these results are doubtful; see the notes after them.", "structure": {"cell": {"a": 12.29, "b": 6.011, "c": 5.883, "beta": 118.43}, "sites": [["Ag", "4c", 0.1139, 0, 0.8276], ["Ga", "4c", 0.1246, 0.4961, 0.3764], ["Se", "2a", 0, 0.7206, 0], ["Se", "4c", 0.2429, 0.2359, 0.2699], ["S", "2b", 0, 0.3002, 0.5]], "relaxed_in": "r²SCAN", "starting_structure": "a calculated one from the Materials Project"}, "values": {"host_band_gap_eV": 1.64, "stable_charges": [0, -1], "transition_levels": [{"charges": "0/-1", "above_valence_band_eV": 0.03, "below_conduction_band_eV": 1.62, "kind": "probably a shallow acceptor"}], "formation_energy_with_fermi_level_at_valence_band_top_eV": {"0": 3.33, "-1": 3.35}, "formation_energy_with_fermi_level_in_mid_gap_eV": 2.53, "growth_for_these_energies": {"favours_the_defect": "most", "chemical_potentials_from_elements_at_0_K_eV": {"N": -1.03, "Se": -0.78}, "in_equilibrium_with": ["elemental Ag", "N₂ gas at 1000 K and 1 bar", "solid AgGaS₂ from the Materials Project", "solid GaSe from the Materials Project"]}, "unpaired_electrons": {"0": 1, "-1": 0}}, "ground_state": {"method": "r²SCAN", "program": "our DFT code", "energy_above_hull_meV_per_atom": 2, "magnetic_order": "none"}, "notes_on_the_results": {"notes": ["Charges from +1 to −1 were calculated, in a supercell of 48 atoms whose images lie 10.9 Å apart. There, at one mean-value k-point, away from Γ, VASP relaxed seven defect structures with PBEsol, and then, with r²SCAN, the best at each charge that the defect held. A relaxation stops, often at its first step in the second functional, once it is predicted to gain under 4 meV more in the first or 8 meV in the second, and that gain is counted. One that runs out of steps may have up to 50 meV left. The size correction (after Kumagai and Oba) uses a static permittivity of 10.1 to 10.4 by axis. Of two sites it is on the one that is lowest at a charge of −1, by 0.02 eV in PBEsol. Its other charges were started only there, and on another site its levels may differ.", "Aligned by the mean electrostatic potential, HSE06's valence-band top lies 0.39 eV below r²SCAN's, and its conduction-band bottom 0.21 eV above r²SCAN's, whose gap is 1.04 eV with the supercell's settings. Unless it is said below, a deep level stays put while those edges move, so its depth changes by that edge's shift.", "At a charge of 0 the hole has a wide orbital made of the band's own states, so that hole's energy is counted from the valence-band top, and moves with it from r²SCAN to HSE06.", "At a charge of −1, it has 2 Ga at 1.88 Å and 2 Ag at 2.24 to 2.28 Å, where Se had 2 Ga at 2.41 Å and 2 Ag at 2.63 to 2.71 Å, and lies 0.3 Å off the site. At a charge of 0, with one unpaired electron and 38% of the atoms' spin on one N and two Ag, it has 2 Ga at 1.90 Å and 2 Ag at 2.24 to 2.27 Å, where Se had 2 Ga at 2.41 Å and 2 Ag at 2.63 to 2.71 Å, and lies 0.3 Å off the site.", "These energies put the crystal 2 meV per atom above its competing phases of other formulas, which is within the functional's error, so it is taken as level with them, which narrows the chemical potentials' range or fixes them.", "At a charge of +1 at least one starting structure didn't settle, or rearranged the whole cell, and is left out.", "These further numbers aren't settled. At a charge of 0 the search for a trapped hole found one that is bound by 0.30 eV, but only 23% of it lies on its leading atom. The distortion that traps the hole costs 0.17 eV, so that its light would peak at 1.17 eV.", "With the Fermi level at the valence-band top, the formation energy is 3.62 eV at a charge of +1. By these runs that charge is never stable, and in a larger cell the defect may not keep it.", "The level (0/−1) is probably shallow, since nearly all of its depth is the correction for the cell's size. Only the nearest neighbours are listed, so longer bonds may be left out."]}, "run_times": {"this_property": ["Our DFT code, r²SCAN single point (8 atoms, 60 k-points): 11 s on 4 vCPUs (AMD EPYC).", "Our DFT code, HSE06 single point with band energies (8 atoms, 75 k-points, bands at 1 k-point): 1.7 min on 16 vCPUs (AMD EPYC).", "Our DFT code, r²SCAN single point with band energies (8 atoms, 5×5×5 k-mesh, bands at 4 k-points): 20 s on 4 vCPUs (AMD EPYC).", "Our DFT code, r²SCAN DFPT Γ-point phonons, permittivity and Born charges with their ground state (8 atoms, 135 k-points, 594-point k-mesh for the density and further k-points of its own for the field's response): 5.2 min on 16 vCPUs (AMD EPYC).", "pydefect, finite-size charge corrections, 11 runs: 2 s each on 4 vCPUs, summing to 22 s.", "Its runs, timed or not, include those on the perfect crystal, and any on an element, but not those behind its hull of competing phases."]}}